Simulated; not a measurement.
{"formula": "MgTiPtCu", "space_group": "F-43m", "property": "Bader charges", "method": {"name": "r²SCAN, with Bader's analysis of the density", "program": "our DFT code", "known_error": "In our tests on over 100 crystals, our DFT code's and VASP's mean charges of an element differed by 0.01 e in the median, and by about 0.3 e at most, in perchlorates, where our DFT code's match a calculation with all the electrons."}, "notes": ["A Bader charge is not an oxidation state: in a salt it's usually smaller, and in an alloy it also counts how the atoms share the space.", "Our own script averages the atoms' charges, and gives any maximum of the density on a bond between two like atoms of a non-metal or metalloid to those atoms.", "Electrons between the atoms, as in an electride, count as an atom's unless the density has a maximum there.", "The values leave out spin–orbit coupling."], "structure": {"cell": {"a": 6.215}, "sites": [["Mg", "4a", 0, 0, 0], ["Ti", "4b", 0.5, 0.5, 0.5], ["Pt", "4c", 0.25, 0.25, 0.25], ["Cu", "4d", 0.75, 0.75, 0.75]], "relaxed_in": "r²SCAN", "starting_structure": "a calculated one from the Alexandria database"}, "values": {"mean_charges_e": {"Mg": 1.6, "Ti": 1.48, "Pt": -2.33, "Cu": -0.76}, "mean_basin_volumes_Å3": {"Mg": 5.2, "Ti": 10.2, "Pt": 27.7, "Cu": 17.0}}, "ground_state": {"method": "r²SCAN", "program": "our DFT code", "energy_above_hull_meV_per_atom": 32, "magnetic_order": "none"}, "run_times": {"this_property": ["Our DFT code, r²SCAN single point with Bader charges (4 atoms, 15×15×15 k-mesh): 15 s on 4 vCPUs (AMD EPYC)."]}}